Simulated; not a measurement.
{"formula": "Cs3K2AuAs2", "space_group": "R-3m", "property": "relaxed structure and formation energy", "method": {"name": "r²SCAN+rVV10", "program": "dft"}, "notes": ["A learned potential took the relaxation's first steps, and DFT finished it. No distortion of lower symmetry was looked for, except any that an order of spins or orbitals brings, so the crystal may be unstable against one.", "The values with spin–orbit coupling rest on a further run, with no atom moved. All the others leave it out.", "The hull is built from a list of measured and predicted phases of these elements, in the same method. Most of those were relaxed by a learned potential and then loosely by DFT, which in a few left the potential's cell as it was.", "In our tests the cohesive energies of 22 transition metals missed by 0.4 eV per atom on average, and a compound carries its elements' errors in proportion.", "A label such as Cs1 counts that element's sites, in the structure's order.", "The formation energy is relative to bcc Cs, bcc K, fcc Au and grey As.", "Our list of phases has no other structure of this formula, so none was compared.", "The gap in r²SCAN+rVV10 is typically 20 to 30% too narrow, by our tests.", "With spin–orbit coupling a gap in r²SCAN+rVV10 is usually too narrow, so it needn't be nearer the real one than the gap without."], "values": {"formation_energy_eV_per_atom": -0.574, "energy_above_hull_meV_per_atom": 0, "cohesive_energy_eV_per_atom": 2.34, "band_gap_eV": 1.5, "gap_is_direct": false, "least_direct_gap_eV": 1.6, "density_g_per_cm3": 4.84, "volume_Å3_per_atom": 35.35, "magnetic_order": "none", "formation_energy_with_spin_orbit_eV_per_atom": -0.572, "band_gap_with_spin_orbit_eV": 1.37, "least_direct_gap_with_spin_orbit_eV": 1.37, "dimensions_of_bonding": 3, "is_polar": false, "nearest_neighbours_Å": {"Au–As": 2.51, "K–As": 3.38, "Cs–Au": 3.55, "Cs–K": 3.69}, "neighbours": {"Cs1": "6 K at 3.69 Å, 2 Cs at 3.75 Å and 6 As at 4.02 Å", "Cs2": "3 Au at 3.55 Å, 4 Cs (1 at 3.75 and 3 at 3.83 Å), 3 As at 3.84 Å and 4 K (1 at 4.09 and 3 at 4.22 Å)", "K": "4 As (1 at 3.38 and 3 at 3.53 Å) and 7 Cs (3 at 3.69, 1 at 4.09 and 3 at 4.22 Å)", "Au": "2 As at 2.51 Å (180° apart) and 6 Cs at 3.55 Å", "As": "1 Au at 2.51 Å, 4 K (1 at 3.38 and 3 at 3.53 Å) and 6 Cs (3 at 3.84 and 3 at 4.02 Å)"}, "lowest_mixture_of_other_formulas": [{"formula": "Cs5AuAs2", "space_group": "R-3m", "share_of_atoms": 0.6, "formation_energy_eV_per_atom": -0.571, "structure_is_from": "our own calculations"}, {"formula": "K5AuAs2", "space_group": "P6_3/mmc", "share_of_atoms": 0.4, "formation_energy_eV_per_atom": -0.55, "structure_is_from": "the Materials Project"}], "energy_above_that_mixture_meV_per_atom": -11}, "structure": {"cell": {"a": 5.971, "c": 27.47}, "sites": [["Cs", "3a", 0, 0, 0], ["Cs", "6c", 0, 0, 0.1365], ["K", "6c", 0, 0, 0.2855], ["Au", "3b", 0, 0, 0.5], ["As", "6c", 0, 0, 0.4085]], "relaxed_in": "r²SCAN+rVV10", "before_relaxation": {"source": "a guess, made by putting other elements into another crystal's structure, and relaxing or resizing it with learned potentials", "space_group": "R-3m", "cell": {"a": 6.038, "c": 27.529}, "sites": [["Cs", "3a", 0, 0, 0], ["Cs", "6c", 0, 0, 0.1375], ["K", "6c", 0, 0, 0.2868], ["Au", "3b", 0, 0, 0.5], ["As", "6c", 0, 0, 0.4086]]}}, "notes_on_the_results": {"notes": ["The relaxed crystal is itself among the listed phases, one built by analogy with a form of Cs₃K₂AuSb₂.", "No moments survive from a start with parallel spins.", "The band gap is indirect, from the zone-boundary point k = (0, 0, 1.5) to Γ. The least direct gap lies at the zone-boundary point k = (0, 0, 1.5). Here k is in the reciprocal axes of the conventional cell."], "on_the_method": {"known_error": "On compounds with a large volume per atom in our tests, it missed measured formation enthalpies by 0.06 eV per atom and volumes by 1.7% on average. Its competing phases and elements may have used any of our builds. Put on one zero, their energies agreed within 0.13 meV per atom in nine of ten, but about one magnetic run in fifty ended in another state."}}, "run_times": {"relaxation_and_ground_state": ["The learned potential PET-MAD, first guess at the structure, which DFT may not use (8 atoms): 12 s on 4 vCPUs (Intel Xeon).", "r²SCAN+rVV10 single point, 2 runs (8 atoms): 8 s (25 k-points) and 18 s (32 k-points, spin-polarised) on 4 vCPUs (Intel Xeon).", "r²SCAN+rVV10 relaxation (8 atoms, 32 k-points, 7 steps): 28 s on 4 vCPUs (Intel Xeon).", "r²SCAN+rVV10 relaxation (8 atoms, 196 k-points, 3 steps): 10 s on 16 vCPUs (Intel Xeon).", "r²SCAN+rVV10 single point with band energies, 5 runs (8 atoms, 32 k-points): from 11 s (bands at 15 k-points) to 16 s (bands at 39 k-points) on 4 vCPUs (Intel Xeon), summing to 65 s.", "r²SCAN+rVV10+SOC single point with band energies, 2 runs (8 atoms, 25 k-points): 5 s (bands at 10 k-points) and 6 s (with a search for the band edges over many further k-points) on 16 vCPUs (AMD EPYC).", "Together these used 14 vCPU-minutes."]}}